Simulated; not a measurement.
{"formula": "C16H12Cl3FeN2O2", "space_group": "P-1", "property": "orbital make-up of the electronic states", "method": {"name": "r²SCAN+rVV10, with Löwdin's projections of the states", "program": "our DFT code", "known_error": "In our tests on 61 crystals, our DFT code and VASP agreed within 0.05 eV on a centre and 1 point on a share nine times in ten, but another choice of orbitals often changes a share by 10 to 60% of itself, and typically moves a centre by 0.1 eV, or by 0.3 for an early metal's d and 0.7 for a metal's p."}, "notes": ["Our DFT code projects the states on free atoms' orbitals, made orthogonal by Löwdin's method, and our own script averages over energy, so counts and shares are approximate.", "A shell's centre is the mean energy of the middle 80% of its filled states, over all its element's atoms, and its marks are the means around their 10% and 90% points. Its count includes its share of the bonds, so a formally empty shell has one too.", "Energies are from the valence-band top, and states are counted down to −12 eV. A shell may have gaps between its marks, so its centre is a mean and needn't be a level. Weight in a distant band can pull a mark far out, and the centre too.", "The shares of the highest filled and the lowest empty state are means over any states that are degenerate with them. Those within 0.3 eV can differ, since a flatter band nearby can outweigh that state.", "The rest of the states lies in shells that aren't named, such as most elements' outer s, or in no orbital, as between the atoms. Most metals' empty p shells aren't projected on, so their neighbours' counts and shares take in part of that weight.", "The remaining notes are on the crystal's structure and ground state.", "Without a U, the gap in r²SCAN+rVV10 of a compound with moments on an open d shell can be several times too narrow.", "r²SCAN+rVV10 can choose the wrong magnetic order, or give one to a crystal that really has none."], "caution": "Some of these results are doubtful; see the notes after them.", "values": {"filled_shells": {"N 2p": {"electrons_per_atom": 3.5, "centre_eV": -4.67, "lower_mark_eV": -8.9, "upper_mark_eV": -1.1}, "H 1s": {"electrons_per_atom": 0.7, "centre_eV": -6.12, "lower_mark_eV": -10.3, "upper_mark_eV": -3.1}, "Fe 3d": {"electrons_per_atom": 5.8, "centre_eV": -4.14, "lower_mark_eV": -6.4, "upper_mark_eV": -1.1}, "C 2p": {"electrons_per_atom": 2.7, "centre_eV": -5.41, "lower_mark_eV": -9.6, "upper_mark_eV": -1.4}, "O 2p": {"electrons_per_atom": 4.8, "centre_eV": -4.3, "lower_mark_eV": -8.2, "upper_mark_eV": -0.9}, "Cl 3p": {"electrons_per_atom": 5.3, "centre_eV": -2.89, "lower_mark_eV": -5.9, "upper_mark_eV": -1.4}}, "shares_within_0.3_eV_of_the_valence_band_top_percent": {"C 2p": 47, "O 2p": 19, "Cl 3p": 13, "N 2p": 9, "Fe 3d": 8, "H 1s": 2, "the rest": 3}, "shares_within_0.3_eV_of_the_conduction_band_bottom_percent": {"Fe 3d": 77, "C 2p": 13, "Cl 3p": 5, "O 2p": 2, "N 2p": 1, "the rest": 1}, "shares_of_the_highest_filled_state_percent": {"C 2p": 50, "Cl 3p": 18, "O 2p": 17, "N 2p": 7, "Fe 3d": 5, "H 1s": 1, "the rest": 2}, "shares_of_the_lowest_empty_state_percent": {"Fe 3d": 76, "C 2p": 14, "Cl 3p": 4, "O 2p": 2, "N 2p": 2, "the rest": 1}}, "structure": {"cell": {"a": 7.074, "b": 9.173, "c": 13.011, "alpha": 106.41, "beta": 100.18, "gamma": 95.03}, "sites": [["N", "2i", 0.1265, 0.2819, 0.0528], ["N", "2i", 0.1631, 0.2159, 0.8468], ["H", "2i", 0.0505, 0.3777, 0.5445], ["H", "2i", 0.1378, 0.4577, 0.1936], ["H", "2i", 0.119, 0.4906, 0.7211], ["H", "2i", 0.2018, 0.3008, 0.3846], ["H", "2i", 0.1526, 0.4479, 0.919], ["H", "2i", 0.3311, 0.0509, 0.572], ["H", "2i", 0.3224, 0.2341, 0.7323], ["H", "2i", 0.3584, 0.4627, 0.0959], ["H", "2i", 0.4136, 0.2741, 0.0377], ["H", "2i", 0.385, 0.4063, 0.8947], ["H", "2i", 0.4085, 0.1582, 0.2422], ["H", "2i", 0.4643, 1.0197, 0.9006], ["Fe", "2i", 0.0355, 0.8954, 0.0856], ["C", "2i", 0.0004, 0.2667, 0.4837], ["C", "2i", 0.0201, 0.0821, 0.3117], ["C", "2i", 0.0578, 0.3495, 0.1357], ["C", "2i", 0.0852, 0.224, 0.3941], ["C", "2i", 0.1228, 0.7061, 0.842], ["C", "2i", 0.1328, 0.0179, 0.6743], ["C", "2i", 0.15, 0.8324, 0.5044], ["C", "2i", 0.196, 0.6062, 0.7606], ["C", "2i", 0.2152, 0.9735, 0.5816], ["C", "2i", 0.2109, 0.164, 0.7536], ["C", "2i", 0.2221, 0.8574, 0.8948], ["C", "2i", 0.2559, 0.3659, 0.9198], ["C", "2i", 0.3046, 0.3511, 0.0346], ["C", "2i", 0.3638, 0.6545, 0.7319], ["C", "2i", 0.3897, 0.9033, 0.8622], ["C", "2i", 0.4606, 0.8037, 0.7813], ["O", "2i", 0.0987, 0.0483, 0.226], ["O", "2i", 0.1534, 0.958, 0.9699], ["Cl", "2i", 0.2491, 0.7782, 0.3885], ["Cl", "2i", 0.2811, 0.752, 0.1179], ["Cl", "2i", 0.4556, 0.5263, 0.6332]], "relaxed_in": "r²SCAN+rVV10", "starting_structure": "a measured one from the Crystallography Open Database"}, "ground_state": {"method": "r²SCAN+rVV10", "program": "our DFT code", "energy_above_hull_meV_per_atom": 280, "magnetic_order": "antiferromagnetic"}, "notes_on_the_results": {"notes": ["What a shell has below the lowest energy that is counted, as in the 2s bands of N, O and F, is left out, so its count can be short. That limit may run through a band here, so the marks and centres of H 1s may depend on it.", "The remaining notes are on the crystal's structure and ground state.", "Its volume ends 5% smaller than in the measured structure from which it began. The calculation leaves out thermal and zero-point expansion."]}, "run_times": {"this_property": ["Our DFT code, r²SCAN+rVV10 single point with density of states (144 atoms, 3×3×3 k-mesh, 140-point k-mesh for the density of states, spin-polarised): 30 min on 16 vCPUs (Intel Xeon)."]}}